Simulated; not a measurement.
{"formula": "NaIn2UBr8", "space_group": "P2/m", "property": "magnetic ground state among collinear orders", "method": {"name": "r²SCAN+rVV10", "program": "dft", "known_error": "On compounds of Ce, Yb and the actinides in our tests, it told rightly whether a magnet has a net moment or is an antiferromagnet in 29 of 41, and gave moments to 30 of 43 that have no magnetic order. Its competing phases and elements may have used any of our builds. Put on one zero, their energies agreed within 0.13 meV per atom in nine of ten, but about one magnetic run in fifty ended in another state."}, "notes": ["The moments are spins alone, and a site's is that within a sphere whose radius is about 0.4 of its atom's shortest bond.", "The values with spin–orbit coupling rest on a further run, with no atom moved and the spins started along c. All the others leave it out. A small change in an actinide's spin doesn't show that the coupling matters little.", "A partly filled 5f shell has several states in r²SCAN, and a calculation can end in one that is up to 0.1 eV per atom above the lowest, with another gap and another ranking of the magnetic orders.", "The moments on uranium are the spins alone, without the orbital moment, which opposes the spin and is usually as large or larger. The real moments on uranium, and their order, may be quite different, or they may vanish.", "r²SCAN+rVV10 can give a metal moments that are too large, or that the real one lacks, and can choose the wrong order."], "caution": "Some of these results are doubtful; see the notes after them.", "structure": {"cell": {"a": 6.5, "b": 8.949, "c": 6.859, "beta": 90.65}, "sites": [["Na", "1a", 0, 0, 0], ["In", "2l", 0.5, 0.2384, 0.5], ["U", "1b", 0, 0.5, 0], ["Br", "2m", 0.2667, 0, 0.3454], ["Br", "2n", 0.2518, 0.5, 0.3425], ["Br", "4o", 0.2413, 0.2602, 0.8502]], "relaxed_in": "r²SCAN+rVV10", "starting_structure": "a calculated one from the Alexandria database"}, "values": {"magnetic_order": "antiferromagnetic", "kind_of_order_is_decided_in_this_method": true, "net_moment_μB_per_formula_unit": 0.0, "site_moments_μB": {"U": [2.44, -2.44]}, "with_spin_orbit": {"sizes_of_spin_moments_μB": {"U": 2.22}}, "without_it_on_the_same_k_points": {"sizes_of_spin_moments_μB": {"U": 2.4}}, "list_of_orders": [{"order": "the ground state's order (spins opposed in all of the U–U pairs at 6.50 Å, all at 6.86 Å and none at 8.96 Å)", "energy_meV_per_magnetic_atom": -55}, {"order": "spins opposed in all of the U–U pairs at 6.50 Å, none at 6.86 Å and all at 8.96 Å", "energy_meV_per_magnetic_atom": -44}, {"order": "spins opposed in all of the U–U pairs at 6.50 Å, all at 6.86 Å and all at 8.96 Å", "energy_meV_per_magnetic_atom": -18.2}, {"order": "spins opposed in none of the U–U pairs at 6.50 Å, none at 6.86 Å and all at 8.96 Å", "energy_meV_per_magnetic_atom": -16.9}, {"order": "parallel spins", "energy_meV_per_magnetic_atom": 0}]}, "ground_state": {"method": "r²SCAN+rVV10", "program": "dft", "energy_above_hull_meV_per_atom": 123}, "notes_on_the_results": {"notes": ["By their coarse meshes of k-points, the list's energies can be several meV off.", "The crystal's strongest bonds, judged by their lengths, formed layers before its relaxation, and now form a three-dimensional network.", "Spins are opposed in all of the U–U pairs at 6.50 Å and in all at 6.86 Å. The spins form alternating (1 0 −1) layers, 4.7 Å apart. With its spins parallel, the net moment is 2.86 μB per formula unit, which counts the spin outside the spheres too.", "This is the lowest state found from 13 collinear starts. The list's distances and energies, per U, are from rougher runs with fewer k-points, on the structure relaxed from parallel spins. With the two compared states relaxed and with the full k-points, this state lies 13.0 meV per U below parallel spins. The list leaves out further states, from −10.1 up.", "The list's differences are far larger than the final runs', so its states probably have other fillings of the orbitals, and those differences aren't couplings of the spins.", "r²SCAN puts the filled 5f levels of uranium too high and the empty ones too low, which can close a gap. Such salts are usually insulators, so the real crystal may well have a gap."]}}